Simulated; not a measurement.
{"formula": "C12H12Ag2CoN8", "space_group": "P-42_1c", "property": "Bader charges", "method": {"name": "r²SCAN+rVV10, with Bader's analysis of the density", "program": "our DFT code", "known_error": "In our tests on over 100 crystals, our DFT code's and VASP's mean charges of an element differed by 0.01 e in the median, and by about 0.3 e at most, in perchlorates, where our DFT code's match a calculation with all the electrons."}, "notes": ["Sites are numbered by element in the order of the structure's list, and are given only where an element's atoms differ by 0.05 e or more.", "A Bader charge is not an oxidation state: in a salt it's usually smaller, and in an alloy it also counts how the atoms share the space.", "Our own script averages the atoms' charges, and gives any maximum of the density on a bond between two like atoms of a non-metal or metalloid to those atoms.", "The remaining notes are on the crystal's structure and ground state.", "Without a U, the gap in r²SCAN+rVV10 of a compound with moments on an open d shell can be several times too narrow.", "r²SCAN+rVV10 can choose the wrong magnetic order, or give one to a crystal that really has none."], "caution": "The crystal's structure or ground state is in some doubt; see the notes after the results.", "values": {"mean_charges_e": {"Ag": 0.51, "Co": 1.27, "C": 0.6, "N": -1.33, "H": 0.1}, "charges_of_unlike_sites_e": {"C1": 1.04, "C2": 0.38, "C3": 0.37}, "mean_basin_volumes_Å3": {"Ag": 24.9, "Co": 12.3, "C": 10.6, "N": 13.7, "H": 6.5}}, "structure": {"cell": {"a": 11.271, "c": 5.965}, "sites": [["Ag", "4d", 0, 0.5, 0.1468], ["Co", "2a", 0, 0, 0], ["C", "8e", 0.0159, 0.2444, 0.8136], ["C", "8e", 0.1267, 0.8536, 0.6567], ["C", "8e", 0.1225, 0.7427, 0.5628], ["N", "8e", -0.0388, 0.1389, 0.8157], ["N", "8e", 0.0315, 0.6809, 0.6631], ["H", "8e", 0.0722, 0.1841, 0.3792], ["H", "8e", 0.0908, 0.2661, 0.919], ["H", "8e", 0.1766, 0.7042, 0.4327]], "relaxed_in": "r²SCAN+rVV10", "starting_structure": "a measured one from the Crystallography Open Database"}, "ground_state": {"method": "r²SCAN+rVV10", "program": "our DFT code", "energy_above_hull_meV_per_atom": 195, "magnetic_order": "ferromagnetic", "kind_of_order_is_decided_in_this_method": false}, "notes_on_the_results": {"notes": ["The remaining notes are on the crystal's structure and ground state.", "The crystal's relaxation moved far from the starting structure.", "The magnetic order is undecided, since the lowest states are too close to rank with confidence."]}, "run_times": {"this_property": ["Our DFT code, r²SCAN+rVV10 single point with Bader charges (70 atoms, 72 k-points, spin-polarised): 3.3 min on 16 vCPUs (AMD EPYC)."]}}